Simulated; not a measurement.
{"formula": "C14H12ClNO2S", "space_group": "P-1", "property": "Bader charges", "method": {"name": "r²SCAN+rVV10, with Bader's analysis of the density", "program": "our DFT code", "known_error": "In our tests on over 100 crystals, our DFT code's and VASP's mean charges of an element differed by 0.01 e in the median, and by about 0.3 e at most, in perchlorates, where our DFT code's match a calculation with all the electrons."}, "notes": ["Sites are numbered by element in the order of the structure's list, and are given only where an element's atoms differ by 0.05 e or more.", "A Bader charge is not an oxidation state: in a salt it's usually smaller, and in an alloy it also counts how the atoms share the space.", "Our own script averages the atoms' charges, and gives any maximum of the density on a bond between two like atoms of a non-metal or metalloid to those atoms.", "The remaining notes are on the crystal's structure and ground state.", "In a crystal of molecules, the gap in r²SCAN+rVV10 was typically 35 to 45% narrower than by G₀W₀ in our tests."], "values": {"mean_charges_e": {"C": 0.15, "H": 0.16, "O": -1.24, "N": -1.35, "S": 0.07, "Cl": -0.28}, "charges_of_unlike_sites_e": {"C1": 0.04, "C2": 0.39, "C3": 0.02, "C4": -0.02, "C5": -0.04, "C6": 1.53, "C7": -0.19, "C8": -0.03, "C9": -0.02, "C10": -0.02, "C11": 0.58, "C12": -0.14, "C13": 0.02, "C14": 0.0, "H1": 0.46, "H2": 0.12, "H3": 0.06, "H4": 0.05, "H5": 0.06, "H6": 0.05, "H7": 0.05, "H8": 0.11, "H9": 0.1, "H10": 0.65, "H11": 0.09, "H12": 0.08}, "mean_basin_volumes_Å3": {"C": 10.1, "H": 5.6, "O": 16.6, "N": 13.5, "S": 25.3, "Cl": 31.0}}, "structure": {"cell": {"a": 7.429, "b": 7.748, "c": 11.684, "alpha": 82.71, "beta": 74.93, "gamma": 78.23}, "sites": [["C", "2i", 0.0714, 0.2535, 0.0156], ["C", "2i", 0.1122, 0.3334, 0.1038], ["C", "2i", 0.2202, 0.1807, 0.9263], ["C", "2i", 0.191, 0.769, 0.3757], ["C", "2i", 0.1945, 0.9411, 0.326], ["C", "2i", 0.2146, 0.5681, 0.779], ["C", "2i", 0.2305, 0.7199, 0.4873], ["C", "2i", 0.2387, 0.0653, 0.3856], ["C", "2i", 0.276, 0.8436, 0.5469], ["C", "2i", 0.2791, 0.0153, 0.4957], ["C", "2i", 0.3015, 0.3415, 0.1003], ["C", "2i", 0.3275, 0.4788, 0.6676], ["C", "2i", 0.4072, 0.184, 0.9226], ["C", "2i", 0.4471, 0.2651, 0.0102], ["H", "2i", 0.0268, 0.4489, 0.2621], ["H", "2i", 0.0732, 0.7513, 0.9826], ["H", "2i", 0.159, 0.6725, 0.3279], ["H", "2i", 0.162, 0.9785, 0.2399], ["H", "2i", 0.2426, 0.1996, 0.3467], ["H", "2i", 0.3091, 0.8101, 0.6328], ["H", "2i", 0.3144, 0.1103, 0.5431], ["H", "2i", 0.3597, 0.3367, 0.6915], ["H", "2i", 0.4621, 0.5261, 0.6378], ["H", "2i", 0.469, 0.4178, 0.1773], ["H", "2i", 0.4078, 0.7292, 0.9914], ["H", "2i", 0.5202, 0.1245, 0.8524], ["O", "2i", 0.3304, 0.4254, 0.1866], ["O", "2i", 0.2998, 0.6121, 0.8454], ["N", "2i", 0.0249, 0.592, 0.8001], ["S", "2i", 0.2169, 0.4993, 0.5453], ["Cl", "2i", 0.168, 0.085, 0.814]], "relaxed_in": "r²SCAN+rVV10", "starting_structure": "a measured one from the Crystallography Open Database"}, "ground_state": {"method": "r²SCAN+rVV10", "program": "our DFT code", "energy_above_hull_meV_per_atom": 222, "magnetic_order": "none"}, "notes_on_the_results": {"notes": ["The remaining notes are on the crystal's structure and ground state.", "Its volume ends 7% smaller than in the measured structure from which it began. The calculation leaves out thermal and zero-point expansion."]}, "run_times": {"this_property": ["Our DFT code, r²SCAN+rVV10 single point with Bader charges (62 atoms, 75 k-points): 38 s on 16 vCPUs (AMD EPYC)."]}}